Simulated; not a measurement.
{"formula": "Au2O3", "space_group": "Fdd2", "property": "point defect", "of": {"defect": "O vacancy", "site": ["O", "8a", 0, 0, 0.0648]}, "method": {"name": "r²SCAN supercell at one k-point, searched from several starting structures in PBEsol, corrected for its size, and set against HSE06's band edges", "program": "VASP 6.6.1, with our DFT code for the band edges and the permittivity, and pydefect 0.10.1 for the correction", "known_error": "Seven anion vacancies' levels were 0.6 eV from measured ones on average; formation energies were 0.5 eV off for Schottky and Frenkel pairs, nearly all in halides, and a like calculation of neutral oxygen vacancies was 0.8 eV off."}, "notes": ["The remaining notes are on the crystal's structure and ground state.", "In our tests on compounds of Rh, Ir, Pd, Pt or Au with oxygen or a halogen, the gap in r²SCAN was typically 30 to 50% narrower than HSE06's, which may itself be too wide."], "caution": "Some of these results are doubtful; see the notes after them.", "values": {"host_band_gap_eV": 2.52, "stable_charges": [0, -1], "transition_levels": [{"charges": "0/-1", "above_valence_band_eV": 1.95, "below_conduction_band_eV": 0.56}], "formation_energy_with_fermi_level_at_valence_band_top_eV": {"0": 0.61, "-1": 2.56, "-2": 5.96}, "formation_energy_with_fermi_level_in_mid_gap_eV": 0.61, "growth_for_these_energies": {"chemical_potentials_from_elements_at_0_K_eV": {"O": -0.24}, "in_equilibrium_with": ["elemental Au"]}, "unpaired_electrons": {"0": 0, "-1": 1}, "capture_of_a_carrier": {"charge_before": -1, "captures": "hole", "zero_phonon_line_eV": 1.95, "relaxation_energy_eV": 0.08, "mean_phonon_energy_meV": null, "huang_rhys_factor": null, "classical_barrier_to_nonradiative_capture_eV": null, "emission_peak_if_radiative_eV": 1.87, "emission_width_at_300_K_eV": 0.15}}, "structure": {"cell": {"a": 10.539, "b": 12.871, "c": 3.907}, "sites": [["Au", "16b", 0.1168, 0.2045, 0], ["O", "8a", 0, 0, 0.0648], ["O", "16b", 0.0188, 0.3321, 0.1348]], "relaxed_in": "r²SCAN", "starting_structure": "a measured one from the Crystallography Open Database"}, "ground_state": {"method": "r²SCAN", "program": "our DFT code", "energy_above_hull_meV_per_atom": 0, "magnetic_order": "none"}, "notes_on_the_results": {"notes": ["Charges from +2 to −2 were calculated, in a supercell of 80 atoms whose images lie 10.5 Å apart. There, at one mean-value k-point, away from Γ, VASP relaxed ten defect structures with PBEsol, and then, with r²SCAN, the best at each charge that the defect held. A relaxation stops, often at its first step in the second functional, once it is predicted to gain under 4 meV more in the first or 8 meV in the second, and that gain is counted. One that runs out of steps may have up to 50 meV left. The size correction (after Kumagai and Oba) uses a static permittivity of 6.1 to 11.2 by axis. Of two sites it is on the one that is lowest at a charge of +2, by 1.08 eV in PBEsol. Its other charges were started only there, and on another site its levels may differ.", "Aligned by the mean electrostatic potential, HSE06's valence-band top lies 0.88 eV below r²SCAN's, and its conduction-band bottom 0.39 eV above r²SCAN's, whose gap is 1.25 eV with the supercell's settings. These values leave out spin–orbit coupling, which narrows the ground state's gap by 0.02 eV. Unless it is said below, a deep level stays put while those edges move, so its depth changes by that edge's shift.", "At a charge of 0, its 2 nearest Au (at first 1.96 Å away) move about 0.2 Å inwards. At a charge of −1, with one unpaired electron and 51% of the atoms' spin on two Au, its 2 nearest Au (at first 1.96 Å away) move about 0.2 Å inwards.", "By these energies the crystal can't form from O₂ at 1000 K and 1 bar (−1.10 eV for O), so the growth that needs the least of that gas is taken, whether or not it is the best.", "At a charge of −1 the defect can capture a hole from the valence-band top, which frees 1.95 eV. The atoms then move, by 1.4 amu^½ Å in mass-weighted distance, and give 0.08 eV to phonons, so the emission peaks at 1.87 eV. Of that relaxation, 0.02 eV is the correction for the cell's size, mostly for the ions' polarisation beyond it. The motion and its forces are only those within the cell. They relax too little within the cell for the phonons' energy to be told from noise, but by a classical estimate the band is 0.15 eV wide at half its height at 300 K. As it came, that energy is 46 meV, for a Huang–Rhys factor of 1.8, which is only for information. The two states' parabolas cross 10.9 eV up, which is the classical barrier to capture without light. Any error in HSE06's gap passes into these energies. With so little relaxation the barrier can't be told from noise either. In our tests in GaN, this method's emission peaks were 0.15 to 0.9 eV too low.", "At a charge of −2, where it isn't stable, the last carriers may be the band's own, which only so small a cell holds near the defect. HSE06 often makes so wide a gap too narrow, by a few tenths of an eV or, in the widest, by over 2 eV, so levels may lie further from one edge or both than is given, and one just inside the true gap may be missed. The edges' error also passes into the formation energies of charged states, and of those with a shallow or localised carrier."]}, "run_times": {"this_property": ["Our DFT code, r²SCAN single point (10 atoms, 81 k-points): 7 s on 4 vCPUs (AMD EPYC).", "Our DFT code, HSE06 single point with band energies (10 atoms, 162 k-points, bands at 3 k-points): 98 s on 16 vCPUs (AMD EPYC).", "Our DFT code, r²SCAN single point with band energies (10 atoms, 192 k-points, bands at 4 k-points): 13 s on 4 vCPUs (AMD EPYC).", "Our DFT code, r²SCAN DFPT Γ-point phonons, permittivity and Born charges with their ground state (10 atoms, 160 k-points, further k-points of its own for the field's response): 37 s on 16 vCPUs (AMD EPYC).", "pydefect, finite-size charge corrections, 11 runs: 2 to 3 s each on 4 vCPUs, summing to 23 s.", "Its runs, timed or not, include those on the perfect crystal, and any on an element, but not those behind its hull of competing phases."]}}